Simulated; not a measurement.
{"formula": "Fr2TlF3", "space_group": "Cmcm", "property": "relaxed structure and formation energy", "method": {"name": "r²SCAN", "program": "our DFT code", "known_error": "On oxides and halides in our tests, it missed measured formation enthalpies by 0.07 eV per atom and volumes by 1% on average."}, "notes": ["The values with spin–orbit coupling rest on a further run, with no atom moved. All the others leave it out. In our tests on six compounds, our DFT code and VASP differed by 0.01 eV per atom on average in the coupling's effect on the formation energy.", "The hull is built from a list of measured and predicted phases of these elements, in the same method. Most of those were relaxed by a learned potential and then loosely by DFT, which in a few left the potential's cell as it was.", "A label such as F1 counts that element's sites, in the structure's order.", "The formation energy is relative to bcc Fr (a calculated form, as the solid has never been made), hcp Tl and F₂ molecules.", "Nearly all the compounds of Fr from which the hull is built are copies of like elements' compounds, so a missing competing phase is likelier than usual.", "Francium has no stable isotope, so this crystal is radioactive.", "Without spin–orbit coupling, the gap in r²SCAN of a halide of Tl or Pb is typically about 10% too narrow.", "With spin–orbit coupling a gap in r²SCAN is usually too narrow, so it needn't be nearer the real one than the gap without."], "structure": {"cell": {"a": 16.421, "b": 6.239, "c": 6.284}, "sites": [["Fr", "8g", 0.155, 0.2274, 0.25], ["Tl", "4c", 0, 0.7106, 0.25], ["F", "4a", 0, 0, 0], ["F", "8g", 0.1613, 0.7377, 0.25]], "relaxed_in": "r²SCAN", "before_relaxation": {"source": "a guess, made by putting other elements into another crystal's structure, with its cell estimated from like compounds, by learned potentials and a fit to DFT's volumes", "space_group": "Cmc2_1", "cell": {"a": 17.163, "b": 6.198, "c": 6.167}, "sites": [["Fr", "8b", 0.1592, 0.2443, 0], ["Tl", "4a", 0, 0.2731, 0.4763], ["F", "4a", 0, 0.0936, 0.8276], ["F", "8b", 0.1613, 0.2519, 0.5019]]}}, "values": {"formation_energy_eV_per_atom": -2.475, "energy_above_hull_meV_per_atom": 0, "band_gap_eV": 3.07, "gap_is_direct": false, "least_direct_gap_eV": 3.15, "density_g_per_cm3": 7.3, "volume_Å3_per_atom": 26.82, "magnetic_order": "none", "formation_energy_with_spin_orbit_eV_per_atom": -2.452, "band_gap_with_spin_orbit_eV": 2.89, "least_direct_gap_with_spin_orbit_eV": 2.98, "dimensions_of_bonding": 3, "is_polar": false, "nearest_neighbours_Å": {"Tl–F": 2.39, "Fr–F": 3.02}, "neighbours": {"Fr": "7 F at 3.02 to 3.31 Å", "Tl": "4 F (2 at 2.39 and 2 at 2.65 Å) [TlF₄, all to one side, with angles of 82, 87 and 173°]", "F1": "2 Tl at 2.39 Å (180° apart) and 4 Fr at 3.31 Å", "F2": "1 Tl at 2.65 Å and 5 Fr at 3.02 to 3.18 Å"}, "shortest_distances_of_other_pairs_Å": {"Fr–Tl": 3.95}, "lowest_mixture_of_other_formulas": [{"formula": "FrF", "space_group": "Fm-3m", "share_of_atoms": 0.667, "formation_energy_eV_per_atom": -2.761, "structure_is_by_analogy": true}, {"formula": "TlF", "space_group": "Pbcm", "share_of_atoms": 0.333, "formation_energy_eV_per_atom": -1.882, "structure_is_from": "the Materials Project"}], "energy_above_that_mixture_meV_per_atom": -7}, "notes_on_the_results": {"notes": ["DFT reaches this structure both by itself and after a learned potential has taken the relaxation's first steps. No distortion of lower symmetry was looked for, except any that an order of spins or orbitals brings, so the crystal may be unstable against one.", "The crystal's relaxation began in space group Cmc2_1 with 12 atoms in the primitive cell, and ended within 0.03 Å of the higher symmetry of space group Cmcm.", "Through its 4 F, Tl shares corners with 2 Tl (Tl–F–Tl 180°). That count leaves out Fr.", "No other structure of this formula was found to lie lower.", "No moments survive from a start with parallel spins.", "The band gap is indirect, from the zone-boundary point k = (1, 0, 0) to Γ. The least direct gap lies at Γ. Here k is in the reciprocal axes of the conventional cell."]}, "run_times": {"relaxation_and_ground_state": ["The learned potential PET-MAD, first guess at the structure, which DFT may not use (12 atoms): 13 s on 4 vCPUs (AMD EPYC).", "Our DFT code, r²SCAN single point, 3 runs (12 atoms): from 20 s (24 k-points) to 96 s (36 k-points, spin-polarised) on 4 vCPUs (Intel Xeon), summing to 3.3 min.", "Our DFT code, r²SCAN relaxation, 2 runs (12 atoms, 11 steps): 3.8 min (36 k-points) and 3.8 min (24 k-points) on 4 vCPUs (Intel Xeon).", "Our DFT code, r²SCAN relaxation (12 atoms, 120 k-points, 2 steps): 32 s on 16 vCPUs (Intel Xeon).", "Our DFT code, r²SCAN single point with band energies, 2 runs (12 atoms, 36 k-points): 24 s (bands at 8 k-points) and 55 s (bands at 48 k-points) on 4 vCPUs (Intel Xeon).", "Our DFT code, r²SCAN+SOC single point with band energies, 2 runs (12 atoms, 24 k-points): 52 s (bands at 10 k-points) and 2.5 min (with a search for the band edges over many further k-points) on 16 vCPUs.", "Together these used 1.9 vCPU-hours."]}}